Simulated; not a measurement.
{"material": "amorphous SiO₂/largely crystalline HfO₂ with an oxide layer of 75% U and 25% Yb", "family": "dipole layers between amorphous silica and largely crystalline hafnia", "design": {"dopant": "U", "codopant": "Yb", "share": 25}, "added_cations_1e14_per_cm2": {"U": 5.44, "Yb": 1.81}, "method": "Learned potentials made this structure. NEP89 quenched the two films, and PET-MAD relaxed them, and then, with every mass set to 25 u, melted the middle of the stack at 5000 K, held it at 3200 K for 4.5 ps, cooled it to 1400 K in 9 ps and then to 100 K, and relaxed it. r²SCAN in VASP at 420 eV (PAW, Γ point, dipole correction) then relaxed it for up to 12 steps, towards 0.12 eV/Å. Atoms tagged 0 stayed where the potentials put them, and those tagged 2 moved as one body. A threshold shift is the vacuum step of a blank, which is the same stack with a layer of HfO₂, less this stack's. The learned potential is poor for open 4f shells, so it melted Lu in place of Yb, and only the DFT relaxation tells the two apart. There Yb is trivalent, with its 4f electrons held in the core, so their levels are left out of the gap. Our DFT code has no PAW file of Eu, Gd or Yb with 4f in the core, so VASP calculated these cells. The undoped ones are our DFT code's.", "check_against_measurements": "This method missed its check: for six elements, differences between mean shifts were 0.32 V off, where 0.25 was allowed and predicting no change gives 0.44. That supports a large change's direction, and not its size. The other quantities are unchecked. No measured shift was compared for U. No measured shift was compared for Yb.", "limits": "There is no silicon channel, gate metal or fixed charge, and the layer was put at the interface by hand. The potentials have no explicit long-range electrostatics. PET-MAD's energies favour large dipoles more than r²SCAN's do, so it probably exaggerates differences between layers. The slab's free faces can set its gap. The melt's height is fixed by an assumed volume for each oxide, which the added thickness mostly repeats.", "note": "This is one small glass. Its step scatters from glass to glass by 0.6 to 1.2 V, depending on the layer, so only the mean of many is a prediction. A state's shares are of its weight inside VASP's PAW spheres, and another division would give other shares.", "zero_of_the_shifts": "The blank only adds HfO₂ to HfO₂, which should shift nothing, yet its vacuum step lies 0.26 ± 0.05 V from that of the stack with no layer, for an unknown cause. So the zero of these shifts is unsure by about that much, and those from the blank were mostly more negative than the measured ones. This layer's mean shift is negative from the blank and positive from the stack with no layer, so the calculation doesn't show which way it moves a threshold.", "threshold_shift_of_all_cells_V": {"mean": -0.079, "standard_error": 0.065, "cells": 127, "mean_from_the_stack_with_no_layer": 0.186}, "r2SCAN": {"vacuum_step_hafnia_less_silica_eV": -0.771, "slab_gap_eV": 1.316, "highest_filled_state_shares": {"O": 0.95, "Si": 0.0, "Hf": 0.05, "U": 0.0, "Yb": 0.0}, "lowest_empty_state_shares": {"O": 0.01, "Si": 0.0, "Hf": 0.0, "U": 0.99, "Yb": 0.0}, "threshold_shift_V": -0.283, "largest_force_left_eV_per_angstrom": 0.546, "dopants": {"U": {"effective_coordination_number": 3.82, "oxygen_bond_angstrom": 1.959, "share_of_its_oxygens_on_Si": 0.0, "share_of_its_oxygens_on_Hf": 0.57}, "Yb": {"effective_coordination_number": 5.03, "oxygen_bond_angstrom": 2.183, "share_of_its_oxygens_on_Si": 0.18, "share_of_its_oxygens_on_Hf": 0.55}}, "Si_O_Si_bridges": 47, "oxygens_on_one_Si": 3, "O_O_bonds": 0}, "structure_from_the_learned_potentials": {"cell_angstrom": [10.5, 10.5, 30.0], "elements": "O Si O O O Si Si Si Si O O Si O O Si O O Si O O O Si O O O O O Si Si Si O O O O O Si O Si O Si O O O Si Si O O O Si Si O O Si O Si O O O O O O Si O O Si O O O O O O Si Hf O O Hf O Hf O Hf O O Hf O Hf O O O O O Hf Hf Hf O O Hf O O O Hf O Hf O Hf O O O O Hf Hf Hf Hf O Hf O O O Hf O O O O O Hf O Hf O O O O Hf O O O O Hf O O O O O Hf O O O O U O Yb O O O U O O O U O O O O O O O U O U O O U O O Yb", "tags": "00010110100001111010110111100011010001011100000110011110100001100101011122221121112222111111222122112222111122111222211221212211111221112122221111111111111111111111111111111", "positions_angstrom": [[9.705, 2.914, 5.208], [5.353, 4.503, 6.619], [2.316, 9.972, 5.733], [6.163, 3.649, 10.511], [0.91, 6.389, 7.549], [9.228, 6.168, 11.707], [7.654, 8.374, 13.017], [0.956, 6.766, 5.95], [1.608, 7.046, 11.567], [6.154, 0.969, 7.815], [7.594, 1.298, 5.646], [10.492, 2.656, 8.359], [0.578, 3.699, 7.263], [7.537, 8.678, 9.902], [4.938, 2.639, 10.901], [1.552, 7.258, 9.961], [2.06, 10.176, 10.319], [9.18, 1.547, 5.985], [5.392, 10.063, 9.967], [6.654, 5.392, 6.24], [1.062, 3.593, 11.593], [1.916, 9.976, 11.961], [1.204, 1.643, 8.737], [0.463, 10.494, 12.37], [9.012, 6.55, 10.175], [5.361, 1.789, 12.165], [6.249, 3.918, 21.231], [7.882, 5.614, 7.245], [3.874, 9.891, 6.27], [2.011, 6.292, 8.735], [3.103, 10.492, 12.93], [6.394, 6.239, 9.902], [5.508, 2.968, 6.102], [2.521, 5.749, 11.891], [10.183, 0.298, 5.635], [0.75, 9.684, 6.198], [4.953, 0.424, 5.567], [7.676, 7.172, 9.485], [9.308, 1.839, 7.584], [2.356, 4.38, 11.017], [9.994, 0.001, 10.055], [3.65, 3.528, 11.335], [0.666, 5.363, 5.126], [6.073, 1.426, 6.249], [3.725, 6.947, 6.432], [9.153, 5.271, 6.401], [5.13, 4.514, 8.24], [2.182, 4.826, 9.45], [9.999, 3.244, 11.294], [10.303, 4.247, 5.942], [4.221, 5.457, 5.975], [9.862, 3.309, 9.688], [0.891, 0.081, 9.229], [8.869, 9.336, 12.595], [6.314, 4.706, 9.333], [3.804, 10.355, 7.834], [9.462, 1.921, 11.999], [2.442, 7.147, 5.496], [4.506, 8.368, 6.195], [0.769, 9.697, 7.832], [0.193, 8.203, 5.733], [6.73, 9.752, 10.799], [7.756, 0.426, 11.116], [7.91, 7.113, 7.896], [4.909, 0.551, 8.784], [2.19, 8.351, 12.278], [7.689, 4.542, 8.466], [4.419, 1.872, 9.564], [3.37, 6.848, 8.028], [8.646, 5.7, 15.711], [9.099, 4.534, 11.901], [9.41, 0.223, 11.625], [0.937, 6.661, 24.435], [0.928, 2.659, 22.867], [0.936, 5.184, 23.051], [4.435, 1.407, 24.447], [7.938, 9.08, 19.167], [4.407, 3.016, 20.566], [2.686, 5.51, 24.867], [9.721, 10.3, 19.398], [2.722, 3.994, 21.335], [0.856, 5.72, 15.878], [6.184, 4.07, 23.341], [6.187, 0.259, 24.874], [0.933, 1.404, 24.447], [7.933, 10.438, 23.053], [6.45, 8.097, 17.119], [2.681, 9.076, 21.31], [9.886, 6.81, 20.069], [9.424, 8.076, 16.984], [4.333, 7.97, 20.753], [6.264, 10.393, 19.658], [7.935, 6.66, 24.438], [4.431, 7.908, 22.86], [0.935, 10.439, 23.046], [2.812, 8.845, 17.884], [2.683, 2.701, 24.821], [7.93, 2.66, 22.861], [2.71, 1.78, 20.146], [8.02, 7.601, 20.518], [6.187, 7.95, 24.815], [7.934, 1.409, 24.445], [4.436, 10.435, 23.058], [2.685, 4.068, 23.345], [1.038, 9.294, 19.173], [5.116, 2.246, 15.678], [2.686, 6.7, 20.447], [0.113, 1.683, 19.252], [6.184, 9.322, 23.343], [9.684, 9.325, 23.331], [2.712, 5.522, 18.697], [9.611, 2.369, 17.497], [6.571, 4.24, 14.035], [4.435, 6.655, 24.442], [2.678, 7.953, 24.812], [9.677, 2.704, 24.823], [7.93, 7.91, 22.852], [1.094, 2.919, 20.697], [1.508, 3.992, 19.072], [9.686, 5.515, 24.865], [4.434, 5.184, 23.052], [6.425, 0.464, 17.638], [9.685, 7.955, 24.802], [1.018, 7.917, 20.678], [4.431, 2.656, 22.862], [2.683, 9.321, 23.337], [2.973, 4.335, 16.899], [3.281, 8.362, 15.888], [10.2, 3.916, 14.285], [4.283, 6.734, 13.863], [5.836, 6.069, 18.46], [9.686, 0.26, 24.863], [6.185, 5.509, 24.866], [9.626, 3.596, 21.161], [7.008, 8.251, 14.494], [7.806, 2.71, 20.76], [2.68, 0.258, 24.866], [4.612, 2.426, 18.472], [7.934, 5.187, 23.05], [0.937, 7.909, 22.849], [6.182, 2.701, 24.816], [9.683, 4.072, 23.346], [6.054, 6.814, 20.379], [9.72, 9.094, 21.179], [7.846, 6.392, 18.729], [9.185, 0.386, 17.54], [8.329, 4.268, 14.361], [6.172, 9.139, 21.24], [2.511, 2.043, 17.99], [2.676, 0.132, 17.266], [8.219, 0.799, 20.347], [4.431, 9.366, 19.234], [6.234, 2.626, 17.185], [6.157, 4.646, 17.075], [4.119, 7.053, 18.166], [6.303, 8.886, 12.173], [7.509, 9.428, 16.386], [7.744, 2.871, 18.664], [5.839, 1.523, 20.631], [2.664, 2.91, 14.312], [0.161, 6.681, 12.193], [9.764, 4.499, 17.935], [8.187, 2.786, 16.049], [8.126, 0.108, 15.216], [1.734, 4.216, 15.279], [8.088, 6.795, 12.679], [9.716, 6.334, 17.608], [1.423, 7.004, 18.098], [0.838, 2.595, 16.559], [4.476, 8.459, 14.294], [4.517, 4.776, 19.376], [5.084, 10.144, 14.82], [4.261, 1.478, 13.834]]}, "structure_after_r2SCAN": {"cell_angstrom": [10.5, 10.5, 30.0], "elements": "O Si O O O Si Si Si Si O O Si O O Si O O Si O O O Si O O O O O Si Si Si O O O O O Si O Si O Si O O O Si Si O O O Si Si O O Si O Si O O O O O O Si O O Si O O O O O O Si Hf O O Hf O Hf O Hf O O Hf O Hf O O O O O Hf Hf Hf O O Hf O O O Hf O Hf O Hf O O O O Hf Hf Hf Hf O Hf O O O Hf O O O O O Hf O Hf O O O O Hf O O O O Hf O O O O O Hf O O O O U O Yb O O O U O O O U O O O O O O O U O U O O U O O Yb", "tags": "00010110100001111010110111100011010001011100000110011110100001100101011122221121112222111111222122112222111122111222211221212211111221112122221111111111111111111111111111111", "positions_angstrom": [[9.705, 2.914, 5.208], [5.353, 4.503, 6.619], [2.316, 9.972, 5.733], [6.109, 3.705, 10.534], [0.91, 6.389, 7.549], [9.284, 6.303, 11.664], [7.693, 8.576, 13.021], [0.956, 6.766, 5.95], [1.675, 7.139, 11.548], [6.154, 0.969, 7.815], [7.594, 1.298, 5.646], [10.492, 2.656, 8.359], [0.578, 3.699, 7.263], [7.49, 8.751, 9.829], [4.915, 2.658, 10.901], [1.595, 7.301, 9.945], [2.1, 10.228, 10.308], [9.18, 1.547, 5.985], [5.366, 10.096, 9.991], [6.654, 5.392, 6.24], [1.01, 3.732, 11.631], [1.937, 10.073, 11.952], [1.204, 1.643, 8.737], [0.501, 10.621, 12.353], [9.034, 6.702, 10.157], [5.32, 1.835, 12.192], [6.422, 4.699, 20.856], [7.882, 5.614, 7.245], [3.874, 9.891, 6.27], [2.011, 6.292, 8.735], [3.111, 10.62, 12.964], [6.419, 6.264, 9.912], [5.508, 2.968, 6.102], [2.56, 5.823, 11.925], [10.183, 0.298, 5.635], [0.75, 9.684, 6.198], [4.953, 0.424, 5.567], [7.661, 7.238, 9.466], [9.308, 1.839, 7.584], [2.345, 4.434, 11.064], [10.017, 0.004, 10.044], [3.588, 3.494, 11.376], [0.666, 5.363, 5.126], [6.073, 1.426, 6.249], [3.725, 6.947, 6.432], [9.153, 5.271, 6.401], [5.13, 4.514, 8.24], [2.197, 4.854, 9.488], [9.965, 3.36, 11.283], [10.303, 4.247, 5.942], [4.221, 5.457, 5.975], [9.888, 3.378, 9.668], [0.91, 0.087, 9.218], [8.916, 9.491, 12.572], [6.313, 4.729, 9.336], [3.804, 10.355, 7.834], [9.481, 2.004, 11.943], [2.442, 7.147, 5.496], [4.506, 8.368, 6.195], [0.769, 9.697, 7.832], [0.193, 8.203, 5.733], [6.749, 9.838, 10.756], [7.774, 0.513, 11.046], [7.91, 7.113, 7.896], [4.909, 0.551, 8.784], [2.229, 8.457, 12.257], [7.689, 4.542, 8.466], [4.425, 1.891, 9.554], [3.37, 6.848, 8.028], [8.8, 6.638, 15.646], [9.078, 4.679, 11.865], [9.438, 0.334, 11.591], [1.084, 7.438, 24.048], [1.076, 3.435, 22.48], [1.084, 5.961, 22.665], [4.582, 2.184, 24.061], [8.025, 9.829, 18.837], [4.59, 3.757, 20.27], [2.834, 6.287, 24.481], [9.851, 11.04, 19.037], [2.867, 4.758, 20.934], [1.07, 6.574, 15.752], [6.332, 4.847, 22.954], [6.334, 1.035, 24.487], [1.081, 2.18, 24.06], [8.08, 11.214, 22.666], [6.418, 8.653, 17.011], [2.82, 9.849, 20.9], [9.964, 7.544, 19.889], [9.611, 8.851, 16.996], [4.468, 8.725, 20.357], [6.421, 11.198, 19.363], [8.083, 7.436, 24.051], [4.579, 8.684, 22.473], [1.082, 11.216, 22.659], [2.968, 9.778, 17.704], [2.831, 3.477, 24.435], [8.078, 3.437, 22.475], [2.87, 2.569, 19.735], [8.091, 8.387, 20.264], [6.335, 8.727, 24.428], [8.082, 2.185, 24.059], [4.583, 11.212, 22.672], [2.832, 4.845, 22.959], [1.208, 10.127, 18.829], [5.091, 2.827, 15.465], [2.792, 7.388, 20.401], [0.243, 2.41, 18.918], [6.332, 10.098, 22.956], [9.832, 10.101, 22.945], [2.85, 6.258, 18.712], [9.773, 3.087, 17.195], [6.603, 4.837, 14.049], [4.583, 7.431, 24.056], [2.826, 8.73, 24.426], [9.825, 3.481, 24.437], [8.078, 8.686, 22.466], [1.232, 3.642, 20.339], [1.548, 4.757, 18.744], [9.834, 6.292, 24.479], [4.582, 5.96, 22.666], [6.577, 1.099, 17.307], [9.833, 8.732, 24.416], [1.161, 8.672, 20.333], [4.579, 3.433, 22.476], [2.831, 10.098, 22.951], [3.1, 5.136, 16.699], [3.343, 8.925, 15.847], [10.235, 4.831, 14.31], [4.11, 7.121, 14.007], [5.986, 6.833, 18.186], [9.834, 1.037, 24.476], [6.333, 6.285, 24.479], [9.772, 4.35, 20.786], [7.046, 8.552, 14.49], [7.959, 3.469, 20.413], [2.828, 1.035, 24.48], [4.855, 3.148, 18.184], [8.082, 5.964, 22.663], [1.085, 8.686, 22.462], [6.329, 3.478, 24.43], [9.831, 4.849, 22.96], [6.195, 7.557, 20.097], [9.883, 9.884, 20.809], [7.981, 7.101, 18.509], [9.32, 1.125, 17.199], [8.341, 5.148, 14.411], [6.341, 9.876, 20.873], [2.735, 2.896, 17.615], [2.911, 0.971, 16.85], [8.368, 1.561, 19.978], [4.581, 10.279, 18.947], [6.371, 3.309, 16.83], [6.315, 5.37, 16.811], [4.2, 7.899, 18.308], [6.344, 8.982, 12.142], [7.615, 9.953, 16.279], [7.838, 3.529, 18.295], [6.022, 2.29, 20.389], [2.743, 3.61, 14.204], [0.213, 6.804, 12.16], [9.785, 5.154, 17.696], [8.299, 3.415, 15.751], [8.17, 0.522, 14.954], [1.9, 5.071, 15.061], [8.178, 6.984, 12.688], [9.909, 7.039, 17.55], [1.487, 7.714, 18.148], [1.004, 3.434, 16.281], [4.475, 8.888, 14.201], [4.68, 5.485, 19.08], [5.133, 10.569, 14.692], [4.09, 1.86, 13.814]]}, "run_times": ["melt and quench of 2 cells with the learned potential PET-MAD, 64 runs (173 atoms): 2,969 to 5,810 s each on 4 vCPUs (AMD EPYC, Intel Xeon).", "r²SCAN relaxation in VASP, 127 runs (173 atoms): 1,730 to 6,597 s each on 16 vCPUs (AMD EPYC, Intel Xeon).", "HSE06 single point in VASP, 4 runs (173 atoms): 1,782 to 3,195 s each on 16 vCPUs (AMD EPYC, Intel Xeon).", "r²SCAN relaxation in VASP, with no result as it passed its time limit: 24,004 s on 16 vCPUs (Intel Xeon)."]}